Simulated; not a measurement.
{"formula": "CaZnAsI", "space_group": "R-3m", "property": "spin–orbit splittings at the band edges", "method": {"name": "r²SCAN with spin–orbit coupling", "program": "dft", "known_error": "In our tests on 11 semiconductors with no atom heavier than tellurium, r²SCAN's split-off energies were typically 5% under the measured ones (in Carrier and Wei, arXiv:cond-mat/0403409), while its gaps are usually too narrow, and its spin splittings have had only one test against measurement (Sakano et al., arXiv:1205.3005)."}, "notes": ["The bands, and so the gap, were made self-consistent with spin–orbit coupling, with no atom moved.", "The crystal has an inversion, which with time reversal keeps every level twofold, so no band's spins are split.", "The remaining notes are on the crystal's structure and ground state.", "With spin–orbit coupling a gap in r²SCAN+rVV10 is usually too narrow, so it needn't be nearer the real one than the gap without."], "caution": "The crystal's structure or ground state is in some doubt; see the notes after the results.", "values": {"r²SCAN_gap_without_the_coupling_eV": 1.06, "r²SCAN_gap_with_the_coupling_eV": 0.95, "valence_top_at": "Γ", "conduction_bottom_at": "Γ", "valence_split_off_energy_eV": 0.33, "valence_spin_splitting_meV": 0, "valence_spin_splitting_coefficient_α_eV_Å": 0, "conduction_spin_splitting_meV": 0, "conduction_spin_splitting_coefficient_α_eV_Å": 0}, "structure": {"cell": {"a": 4.206, "c": 42.523}, "sites": [["Ca", "6c", 0, 0, 0.081], ["Zn", "6c", 0, 0, 0.3119], ["As", "6c", 0, 0, 0.3724], ["I", "6c", 0, 0, 0.2079]], "relaxed_in": "r²SCAN+rVV10", "starting_structure": "a calculated one from the Alexandria database"}, "ground_state": {"method": "r²SCAN+rVV10", "program": "dft", "energy_above_hull_meV_per_atom": 20, "magnetic_order": "none"}, "notes_on_the_results": {"notes": ["Without the coupling, the valence edge at Γ has three levels within 272 meV. With it, the second pair of levels there lies 113 meV lower than the first, and the third 472 meV lower. That fits one threefold level which the crystal field has split, with a split-off energy of 329 meV, though the levels' orbitals weren't examined.", "Without the coupling, the conduction edge isn't a threefold level that lies clear of the other bands, so it gets no split-off energy.", "The remaining notes are on the crystal's structure and ground state.", "At its size, the gap in r²SCAN+rVV10 is typically 20 to 40% too narrow, by our tests, and can be under half the real one."]}, "run_times": {"this_property": ["r²SCAN single point, 2 runs (8 atoms): 5 s (49 k-points) and 29 s (196 k-points) on 4 vCPUs (Intel Xeon).", "r²SCAN single point with band energies, 2 runs (8 atoms, 49 k-points): 4 s (bands at 8 k-points) and 9 s (bands at 41 k-points) on 4 vCPUs.", "r²SCAN+SOC single point with band energies (8 atoms, 49 k-points, with a search for the band edges over many further k-points): 10 s on 16 vCPUs (AMD EPYC).", "Together these used 5.8 vCPU-minutes."]}}